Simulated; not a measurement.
{"formula": "RbCl", "space_group": "Fm-3m", "property": "the thermal expansion, the Grüneisen parameter, and the volume and bulk modulus when warm", "method": {"name": "quasi-harmonic phonons, starting from the crystal as relaxed in r²SCAN+rVV10", "program": "The DFT code; the learned potential PET-OMAD; the learned potential PET-MAD; the learned potential PET-OMat", "settings": {"functional": "r2SCAN", "axes": false}, "run_in": "r²SCAN+rVV10", "by_quantity": ["bulk modulus: r²SCAN+rVV10, Reuss's bound at 300 K", "Grüneisen parameter, linear thermal expansion: r²SCAN+rVV10, quasi-harmonic to first order, at 300 K", "heat capacity: r²SCAN+rVV10, quasi-harmonic to first order, at constant pressure, with the electrons' part, if any, at 300 K"], "in_general": "Phonons at a few wavevectors are calculated with the crystal pulled and pushed, after relaxing it in the chosen functional. Grüneisen's relation gives the expansion, at the volume of 0 K. Further anharmonicity and magnetic disorder are left out. For 50 simple crystals at 300 K, PBEsol and r²SCAN were typically 5–10% off measurement, and one time in ten a quarter off (Adachi, 2009; Corruccini and Gniewek, 1961; others). The DFT code gives the forces and stresses. Our own scripts take the compliance and the phonons by finite differences, and sum over the modes. Learned potentials, on structures that they relaxed, usually guide the choice of wavevectors and swelling.", "caveats": ["Learned potentials only chose its wavevectors and screened its stability.", "Here the full approximation takes each frequency as a straight line in the strain. In our test on seven cubic crystals, a fifth to a third of its rise over the first-order value came from that simplification.", "This first-order formula was chosen here over the full quasi-harmonic one because it matched measured expansions better, and this crystal may have been among those compared."]}, "caution": "Some of these results are doubtful; see the notes after them.", "structure": {"cell": {"a": 6.547}, "sites": [["Rb", "4a", 0, 0, 0], ["Cl", "4b", 0.5, 0.5, 0.5]], "relaxed_in": "r²SCAN+rVV10", "starting_structure": "a measured one from the Crystallography Open Database"}, "values": {"mean_linear_thermal_expansion_at_300_K_by_r²SCAN+rVV10_in_10⁻⁶/K": 31.5, "mean_linear_thermal_expansion_from_300_to_1000_K_by_r²SCAN+rVV10_in_10⁻⁶/K": null, "mean_Grüneisen_parameter_at_300_K_by_r²SCAN+rVV10": 1.48, "thermal_pressure_coefficient_at_300_K_by_r²SCAN+rVV10_in_MPa/K": 1.7, "Reuss_bulk_modulus_at_300_K_by_r²SCAN+rVV10_in_GPa": "16.2 (and 18.5 at 0 K without vibrations)", "heat_capacity_at_constant_pressure_at_300_K_by_r²SCAN+rVV10_in_J/(K·mol_of_atoms)": 25.5, "volume_at_300_K_with_vibrations_by_r²SCAN+rVV10_in_Å³_per_atom": "36.14 (and 35.08 without them)", "mean_linear_thermal_expansion_at_300_K_in_the_full_quasi-harmonic_approximation_by_r²SCAN+rVV10_in_10⁻⁶/K": null, "share_of_the_positive_part_of_the_expansion_at_300_K_that_modes_with_a_negative_Grüneisen_parameter_cancel_by_r²SCAN+rVV10_in_%": 0}, "notes_on_the_results": {"notes": ["Thermal expansion, quasi-harmonic to first order, in the DFT code with r²SCAN+rVV10. The phonons are frozen waves at 6 special wavevectors, in supercells of up to 12 atoms, with the crystal pulled and pushed by up to 0.8%. As a check, a set that samples the zone more coarsely (5 special wavevectors, in supercells of up to 8 atoms) gives a mean coefficient of 29.5 × 10⁻⁶/K and a mean Grüneisen parameter of 1.39. Both sets were chosen by the learned potentials PET-OMAD and PET-MAD, which give 39.0 and 32.3 × 10⁻⁶/K for the mean coefficient, on structures that the potentials relaxed and DFT didn't.", "At 300 K the mean linear coefficient is 31.5 × 10⁻⁶/K. The mean coefficient is 26.2 at 100 K, 30.6 at 200 K, 31.9 at 400 K and 32.0 at 500 K. By 700 K its mean length has changed by over 1.7%, beyond which this first-order theory isn't trusted. At face value, and if the crystal stays solid, it gives 32.2 at 700 K, 32.2 at 1000 K, 32.3 at 1300 K and an average of 32.1 from 300 to 1000 K, which isn't counted as a result. The modes and the stiffness are kept as at 0 K, so a real crystal's coefficient usually rises further when hot.", "At 300 K the coefficient is the mean Grüneisen parameter, 1.48, times the heat capacity, 1.15 J/(K cm³), over three times the bulk modulus, 18.0 GPa by Reuss's bound, all at the volume that zero-point motion gives at 0 K. The first two multiply to the thermal pressure coefficient, by which the pressure rises at fixed volume: 1.70 MPa/K. The full quasi-harmonic approximation, which lets the crystal soften as it swells, gives 39.4 × 10⁻⁶/K, which differs by over 15%, and so isn't counted as a result. In our test on alkali halides it was, in PBEsol, 30 to 60% above measurement, and in r²SCAN 10 to 25%, while the first-order value was within 10% in both. Here the full approximation takes each frequency as a straight line in the strain. In our test on seven cubic crystals, a fifth to a third of its rise over the first-order value came from that simplification.", "The lowest third of the modes, at 53 cm⁻¹ on average and with 80% of their kinetic energy on Rb, have a Grüneisen parameter of 0.74, and add 5.3 × 10⁻⁶/K to the mean coefficient. For the middle third (101 cm⁻¹, 52% on Rb) those are 1.76 and 12.5, and for the highest (135 cm⁻¹, 82% on Cl) 1.96 and 13.7. In the coarser set of wavevectors the parameters differ from these by up to 0.32, and the frequencies by up to 1%. Modes with a negative Grüneisen parameter cancel under 1% of what the rest adds. In the coarser set that share is 10%.", "Zero-point motion changes the static crystal's volume by +0.75%, and warming to 300 K by a further +2.24%, which makes 36.14 Å³ per atom. That takes the bulk modulus from the static crystal's 18.5 GPa to 16.2. The heat capacity at 300 K is 24.4 J/(K·mol of atoms) at constant volume, and 25.5 at constant pressure.", "The calculated modes' frequencies follow, in cm⁻¹ at the volume of 0 K, with each one's Grüneisen parameter under an even pressure in brackets. At q = (1/6, 1/6, 1/6), which stands for 7.4% of the zone: 2 × 33 (2.08), 42 (1.38), 2 × 123 (2.27), 172 (1.27). At L, which stands for 3.7% of the zone: 2 × 71 (2.19), 102 (1.29), 2 × 113 (2.15), 145 (1.32). At q = (1/2, 1/6, 1/6), which stands for 22.2% of the zone: 41 (0.68), 47 (0.74), 84 (2.05), 121 (2.17), 124 (2.31), 152 (1.31). At q = (1/2, 1/2, 1/6), which stands for 22.2% of the zone: 55 (0.35), 71 (2.21), 92 (1.58), 113 (2.13), 124 (2.25), 145 (1.37). At q = (5/6, 1/6, 1/6), which stands for 22.2% of the zone: 47 (0.00), 56 (0.18), 77 (0.13), 125 (2.35), 128 (2.32), 134 (2.00). At q = (5/6, 1/2, 1/6), which stands for 22.2% of the zone: 63 (0.47), 63 (0.14), 84 (1.36), 120 (2.11), 128 (2.33), 135 (1.89). Here q is in the reciprocal axes of the conventional cell.", "In DFT the crystal is stable at the wavevectors that were calculated, near the volume that zero-point motion gives it, and hasn't been tested elsewhere. It is stable throughout the zone in the learned potentials PET-OMAD, PET-MAD and PET-OMat, on structures that the potentials relaxed and DFT didn't. Left out are defects, melting and other changes of phase, and any anharmonicity beyond the modes' shift with strain."], "on_the_method": {"caveats": ["The full quasi-harmonic approximation, which lets the crystal soften as it swells and here, as a simplification, takes each frequency as a straight line in the strain, gives 39.4 × 10⁻⁶/K, which differs by over 15%, and so isn't counted as a result. In our test on alkali halides it was, in PBEsol, 30 to 60% above measurement, and in r²SCAN 10 to 25%, while the first-order value was within 10% in both."]}}, "run_times": {"this_calculation": ["The learned potential PET-OMAD, relaxation, and quasi-harmonic phonons in supercells (2-atom unit cell): 33 s on 4 vCPUs (AMD EPYC).", "The learned potential PET-MAD, relaxation, and quasi-harmonic phonons in supercells (2-atom unit cell): 37 s on 4 vCPUs (AMD EPYC).", "The learned potential PET-OMat, relaxation, and quasi-harmonic phonons in supercells (2-atom unit cell): 32 s on 4 vCPUs (AMD EPYC).", "r²SCAN+rVV10 single point, 38 runs: from 5 s (2 atoms, 7×7×7 k-mesh) to 6.7 min (12 atoms, 3×3×3 k-mesh) on 4 vCPUs, summing to 89 min.", "Together these used 6.0 vCPU-hours."]}}